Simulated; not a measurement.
{"formula": "Ni5Ir", "space_group": "P-62m", "property": "Mössbauer parameters", "of": {"nucleus": "193Ir"}, "method": {"name": "r²SCAN", "program": "dft", "known_error": "These runs use the DFT code's usual PAW data, as the ground state did."}, "notes": ["The hyperfine field rests on the calculated magnetic order, leaves out its orbital and dipolar parts, which can be as large, and isn't given as a value. It has hardly been tested at this nucleus, and may be several times off.", "Spin–orbit coupling is left out, which can move the gradients at and beside Ir. In our tests it moved some heavy elements' by next to nothing, and Bi's in Bi₂Se₃ by over half.", "The gradients are those of the magnetic state, whose order, uneven filling of the orbitals or slight distortion can give a site a gradient or an asymmetry that the structure's symmetry forbids.", "The remaining notes are on the crystal's structure and ground state.", "The magnetic orders were compared without spin–orbit coupling, which is strong on Ir, and can change which is lowest.", "r²SCAN can give a metal moments that are too large, or that the real one lacks, and can choose the wrong order."], "caution": "Some of these results are doubtful; see the notes after them.", "structure": {"cell": {"a": 4.356, "c": 4.116}, "sites": [["Ni", "2c", "1/3", "2/3", 0], ["Ni", "3g", 0.3398, 0, 0.5], ["Ir", "1a", 0, 0, 0]], "relaxed_in": "r²SCAN", "starting_structure": "a calculated one from the Alexandria database"}, "values": {"sites": {"Ir": {"isomer_shift_mm_per_s": 1.0, "quadrupole_splitting_mm_per_s": 0.04, "contact_hyperfine_field_T": null}}}, "ground_state": {"method": "r²SCAN", "program": "dft", "energy_above_hull_meV_per_atom": 27, "magnetic_order": "ferromagnetic"}, "notes_on_the_results": {"notes": ["The parameters are for atoms at rest. Velocities are for the γ ray of 73 keV. The splitting has the sign of eQVzz, for the ground level's tabulated quadrupole moment Q of +751 mb (Stone, IAEA, INDC(NDS)-0833, 2021).", "At Ir, a coarser mesh of k-points changes the quadrupole splitting by 0.02 mm/s.", "So its gradient, in 10²¹ V/m², isn't given as a value: Vzz = +0.28 along c and η = 0.", "At Ir the calculation gives a contact hyperfine field of −57.0 T, counted as positive along the crystal's net spin moment.", "By Löwdin's projections in the DFT code, Ir's d orbitals hold 8.06 electrons, and dxy + dx²−y² − (dxz + dyz)/2 − dz² is −0.04, with z along the axis of Vzz. These counts move charge from anions to cations, so they compare only between sites with like neighbours, and to about 0.03 electron. A positive imbalance makes Vzz more positive, but uneven p orbitals, which aren't counted, often outweigh it.", "The isomer shift is against Ir metal, from the density at the nucleus by a straight line that is fitted to the measured shifts of 7 sites. So few sites make the known error itself unsure, and five of them are complex ions, which we calculated in salts of our own choice.", "The remaining notes are on the crystal's structure and ground state.", "Another structure of this formula, one from Alexandria in space group C2/m, lies 13 meV per atom below the crystal."]}, "run_times": {"this_property": ["r²SCAN single point with electric field gradients (6 atoms, 7,220 k-points, spin-polarised): 9.1 min on 4 vCPUs (Intel Xeon).", "r²SCAN single point with electric field gradients on a coarser k-mesh as a check (6 atoms, 3,600 k-points, spin-polarised): 5.5 min on 4 vCPUs (Intel Xeon).", "r²SCAN single point (6 atoms, 12×12×12 k-mesh, spin-polarised): 2.3 min on 4 vCPUs (AMD EPYC).", "Together these used 68 vCPU-minutes."]}}